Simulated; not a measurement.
{"formula": "CuMg2InS4", "space_group": "I-42m", "property": "lattice thermal conductivity", "of": {"temperature_K": 600}, "method": {"name": "the phonons' Boltzmann equation with three-phonon, four-phonon and isotope scattering, and wave-like tunnelling between branches, on forces from r²SCAN", "program": "The DFT code, phono3py 4.13 and FourPhonon 1.3, with our own scripts for the force constants", "known_error": "In our test of r²SCAN near 300 K on 7 crystals with such strongly damped phonons, it was typically a factor of 1.4 from the measured value, and mostly too low."}, "notes": ["The crystal is taken as perfectly ordered, and any mixing of its elements on one kind of site, as in a solid solution, would usually lower the conductivity, and greatly if their masses differ widely.", "The conductivity is a mean over directions, for the perfect lattice as it is at 0 K, whether or not that survives to this temperature.", "The force constants were fitted to the forces in 140 randomly displaced supercells, with Born charges found by perturbation theory with r²SCAN.", "The strongest bonds set the cubic forces' share, which says little of a loosely held atom.", "The carriers' medians are weighted by the heat that each mode carries, and that of the free path needn't be the product of the other two. These medians follow whichever modes still carry the heat, so more scattering can raise them.", "Branches are counted from the lowest at each wavevector.", "The phonons' mesh has 1,210 wavevectors, and a listed mode's share of the heat is that of all its equivalent wavevectors together. The modes nearest Γ also stand for the longer waves that the mesh misses, so their shares, and those of the lowest frequencies, depend on the mesh. The four-phonon rates are sampled at random, so the lifetime and share of a mode that is scattered mostly that way can be far off.", "Tunnelling between branches is in the conductivity, and is left out of the shares of the heat and of the medians.", "The grains' walls are taken to scatter every phonon. The values by axis within one grain have the bulk crystal's tunnelling.", "Wavevectors q are in the reciprocal axes of the conventional cell.", "The remaining notes are on the crystal's structure and ground state.", "r²SCAN puts Cu's and Ag's filled d levels too high, so such a compound's gap is typically 0.6 to 1.1 eV too narrow, and can close."], "caution": "Some of these results are doubtful; see the notes after them.", "values": {"conductivity_W_per_m_K": 3.6, "conductivity_by_axis_W_per_m_K": {"a": 3.9, "b": 3.9, "c": 2.9}, "isotopically_pure_conductivity_W_per_m_K": 3.6, "conductivity_in_100_nm_grains_W_per_m_K": 2.3, "conductivity_by_axis_within_one_100_nm_grain_W_per_m_K": {"a": 2.6, "b": 2.6, "c": 1.7}, "frequency_below_which_heat_is_carried_in_100_nm_grains_cm-1": {"50%": 52, "90%": 131}, "percent_of_heat_by_the_lowest_three_branches_in_100_nm_grains": 71, "lattice_thermal_diffusivity_mm2_per_s": 2.0, "isochoric_heat_capacity_MJ_per_m3_K": 1.83, "heat_carriers": {"median_free_path_nm": 47, "median_speed_km_per_s": 2.7, "median_lifetime_ps": 17, "percent_of_heat_capacity_that_carries_half_the_heat": 0.69}, "frequency_below_which_heat_is_carried_cm-1": {"50%": 41, "90%": 120}, "percent_of_heat_by_frequency_cm-1": {"0 to 20": 16, "20 to 40": 30, "40 to 60": 28, "60 to 80": 7, "80 to 100": 2, "100 to 120": 6, "120 to 140": 5, "over 140": 5}, "percent_of_heat_by_branch": {"1": 36, "2": 30, "3": 16, "4": 1, "5": 1, "6": 0, "7 to 24": 17}, "modes_that_carry_the_most_heat": [{"branch": 1, "at": "q = (1/11, 0, 0)", "equivalent_wavevectors": 4, "frequency_cm-1": 15, "speed_km_per_s": 3.0, "lifetime_ps": 140, "percent_of_heat": 5.3}, {"branch": 2, "at": "q = (1/11, 0, 0)", "equivalent_wavevectors": 4, "frequency_cm-1": 16, "speed_km_per_s": 2.8, "lifetime_ps": 130, "percent_of_heat": 4.2}, {"branch": 3, "at": "q = (1/11, 0, 0)", "equivalent_wavevectors": 4, "frequency_cm-1": 27, "speed_km_per_s": 4.8, "lifetime_ps": 39, "percent_of_heat": 3.7}, {"branch": 3, "at": "q = (1/11, 0, 1/5)", "equivalent_wavevectors": 8, "frequency_cm-1": 43, "speed_km_per_s": 4.9, "lifetime_ps": 17, "percent_of_heat": 3.1}, {"branch": 2, "at": "q = (1/11, 0, 1/5)", "equivalent_wavevectors": 8, "frequency_cm-1": 27, "speed_km_per_s": 3.1, "lifetime_ps": 34, "percent_of_heat": 2.4}, {"branch": 1, "at": "q = (1/11, 0, 1/5)", "equivalent_wavevectors": 8, "frequency_cm-1": 16, "speed_km_per_s": 2.0, "lifetime_ps": 75, "percent_of_heat": 2.3}, {"branch": 3, "at": "q = (0, 0, 1/5)", "equivalent_wavevectors": 2, "frequency_cm-1": 31, "speed_km_per_s": 5.0, "lifetime_ps": 36, "percent_of_heat": 2.2}, {"branch": 2, "at": "q = (2/11, 1/11, 1/5)", "equivalent_wavevectors": 16, "frequency_cm-1": 34, "speed_km_per_s": 2.4, "lifetime_ps": 29, "percent_of_heat": 1.9}], "heat_capacity_weighted_anharmonic_linewidth_percent_of_frequency": 5.6, "cubic_forces_at_classical_thermal_displacements_percent_of_harmonic": 30, "four_phonon_percent_of_heat_carrying_phonons_scattering": 27, "tunnelling_percent_of_conductivity": 7}, "structure": {"cell": {"a": 5.609, "c": 11.159}, "sites": [["Cu", "2a", 0, 0, 0], ["Mg", "4d", 0, 0.5, 0.25], ["In", "2b", 0, 0, 0.5], ["S", "8i", 0.2385, 0.2385, 0.1223]], "relaxed_in": "r²SCAN", "starting_structure": "a calculated one, made by putting other elements into a structure from the Materials Project or the Crystallography Open Database and relaxing it with the learned potential PET-OMat"}, "ground_state": {"method": "r²SCAN", "program": "dft", "energy_above_hull_meV_per_atom": 28, "magnetic_order": "none"}, "notes_on_the_results": {"notes": ["The conductivity would be 37% higher without four-phonon scattering, and unchanged in the relaxation-time approximation.", "Our own correction for the longest sound waves, which phono3py's mesh samples poorly, gives 13% of the conductivity.", "Tunnelling isn't calculated again for the mean values without four-phonon scattering, with one isotope of each element and in grains, but is held at 0.26 W/(m K).", "By the fitted force constants, the lowest optical mode at Γ is 81 cm⁻¹, moving the atoms mostly along c, with 57% of its kinetic energy on Cu and 34% on In; and the lowest mode of the waves that double the cell, at q = (1/2, 1/2, 0), is 54 cm⁻¹, moving the atoms mostly perpendicular to c, with 64% of its kinetic energy on In and 24% on S.", "At 600 K its phonons are strongly damped. Heat then also shifts their frequencies, which is left out, and can change the value by a third or more.", "A separate calculation of its harmonic spectrum, by frozen waves, found no imaginary mode at its own wavevectors."]}, "run_times": {"this_property": ["Drawing of randomly displaced supercells: 1 s on 4 vCPUs (Intel Xeon).", "r²SCAN single point, 54 runs: from 8 s (40 atoms, 2×2×2 k-mesh) to 18 s (40 atoms, 24 k-points) on 16 vCPUs (AMD EPYC), summing to 10 min.", "r²SCAN single point, 90 runs: from 13 s (24 atoms, 12 k-points) to 32 s (32 atoms, 12 k-points) on 4 vCPUs (AMD EPYC), summing to 31 min.", "r²SCAN DFPT permittivity and Born charges with their ground state (8 atoms, 5×5×5 k-mesh, further k-points of its own for the field's response): 19 s on 16 vCPUs (AMD EPYC).", "phono3py and FourPhonon, phonon Boltzmann transport with three-phonon scattering and randomly sampled four-phonon processes, after a fit of force constants to given forces (8 atoms, 1,210 three-phonon q-points): 2.2 min on 16 vCPUs (AMD EPYC).", "Together these used 5.4 vCPU-hours."]}}